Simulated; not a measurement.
{"formula": "MnO", "space_group": "Fm-3m", "property": "the optical frequencies, with the atoms that move in each", "method": {"name": "lattice dynamics at Γ, starting from the crystal as relaxed in HSE06", "program": "our DFT code", "run_in": "HSE06", "as_run": ["Our DFT code calculated the vibrations at Γ by perturbation theory in HSE06, for the relaxed crystal, in its magnetic order and averaged over that order's domains."], "in_general": "The harmonic frequencies at the zone centre of the primitive cell are calculated in the ground state's own method and magnetic order, for a metal or an insulator. They leave out the longitudinal shift, anharmonicity and the rest of the zone, so they can't show that a crystal is stable. Against 15 or more crystals' measurements, r²SCAN's and HSE06's highest frequency was typically 2 or 3% off, more if soft. Our DFT code gives the force constants, or VASP the forces on displaced atoms, from which our own scripts take them. The scripts impose the crystal's symmetry and the acoustic sum rule, and find the modes."}, "values": {"lowest_optical_vibration_at_Γ_in_cm⁻¹": 247, "highest_vibration_at_Γ_without_the_longitudinal_shift_in_cm⁻¹": 247}, "structure": {"cell": {"a": 4.428}, "sites": [["Mn", "4a", 0, 0, 0], ["O", "4b", 0.5, 0.5, 0.5]], "relaxed_in": "HSE06", "starting_structure": "a measured one from the Crystallography Open Database"}, "notes_on_the_results": {"notes": ["Our DFT code calculated the vibrations at Γ by perturbation theory in HSE06, for the relaxed crystal, in its magnetic order and averaged over that order's domains.", "Optical vibrations at Γ in cm⁻¹: 247 (×3). Its kinetic energy is 77% O and 23% Mn. In a polar crystal these are the transverse frequencies.", "Each element's frequency in cm⁻¹, if one of its atoms moved in every primitive cell, all in step, with the other atoms held, as a root mean square over sites and directions: Mn 118 and O 218. That leaves out the forces between an atom and its own copies, the nearest 3.1 Å away, so an atom that moved alone could be far faster. The root mean square of all the frequencies at Γ, with the three acoustic ones as zero, is 175 cm⁻¹."]}, "run_times": {"this_calculation": ["Our DFT code, HSE06 DFPT Γ-point phonons with their ground state (4 atoms, 432 k-points, spin-polarised): 4.3 min on 16 vCPUs (AMD EPYC)."]}}